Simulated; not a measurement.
{"material": "amorphous Nb₂O₅ on monolayer MoS₂", "family": "amorphous insulators on monolayer channels", "design": {"channel": "MoS2", "host": "Nb", "guest": null, "share": 0.3, "nitrogen": 0}, "what": "one periodic stack of amorphous Nb₂O₅ and monolayer MoS₂, with two interfaces", "formula": "Mo12Nb32H8O84S24", "method": "A stack is periodic, with one perfect trigonal prismatic sheet of 12 formula units between the two faces of a film of the insulator. The film was melted and quenched alone by the learned potential PET-MAD, with every mass set to 25 u, and four hydrogens on each face, which extra anions balance (two H₂O in an oxide). Restraints kept it within 21 Å, the anions apart, and each hydrogen on an anion near its face. That potential, with D3's dispersion, laid the sheet on the film and set the stack's height. Then r²SCAN+rVV10 relaxed its atoms for up to about eight steps at Γ, and r²SCAN at one other k-point lined up the sheet and the film's middle by the potentials at their atoms. The insulator's edges are medians over 6 cells of the glass alone, which PET-MAD quenched and r²SCAN relaxed. They are from PBE0 with 1/ε∞ of exact exchange, in one snapshot of PET-MAD's zero-point and 300 K vibrations. The sheet is cut from the 2H crystal, as r²SCAN+rVV10 relaxes that. Its edges are the free sheet's in HSE06, each moved as spin–orbit coupling moves r²SCAN's. The code is our DFT code, but for the crystal, the spin–orbit shifts and the glass's ε∞, which are VASP's.", "check_against_measurements": {"summary": "This method failed its check, against 20 barriers for holes by photoemission on MoS₂ and WS₂ of one or more layers. A change of insulator was 1.31 eV off (root mean square), where 0.5 was allowed and predicting no change gives 1.28. The values were 1.0 eV off, and the worst, one each of TiO₂ and ZnO, 2.5 eV. Three changes of channel on silica were 0.95 eV off, against 0.57. Six conduction edges by internal photoemission were from 0.4 eV too low to 1.4 eV too high. These figures are from before hydrogen was tethered to the anions in the melt. The channel's gap, which the barrier for electrons subtracts, is unchecked, as are the density, the permittivity and the bonds.", "properties": {}}, "caveats": ["The barriers rest on the dipoles of the film's faces, which the potential and the assumed amount of hydrogen set, and the standard errors leave that out. The potential feels no long-range field, and nothing keeps a film unpolarised. So a stack's barriers are for the film's middle, between faces whose own can differ by 2 eV. An insulator that is grown on a sheet may meet it quite differently, and its screening of the sheet's gap isn't included.", "A stack has a gap if r²SCAN gives it over 0.3 eV at its one k-point. The others are averaged in, and the mean is unsound if they are the majority.", "By our own rule, a cell is partly crystallised if its cations' strongest Bragg peak is over half a perfect crystal's. Glassy ones have 0.15 to 0.4 of it, and some lie between.", "The hybrid's gaps of these glasses can miss those of real films by about 2 eV either way. Silica's is 9.9 eV against a measured 8.9 (Afanas'ev and Stesmans, 2000).", "The quick quench leaves defects in some films, such as molecules of water, or silicon with under four anions."], "this_stack": {"electron_barrier_ev": -0.0, "hole_barrier_ev": 3.18, "r2scan_gap_at_one_k_point_ev": 1.321}, "mean_of_all_stacks": {"electron_barrier_ev": 0.379, "hole_barrier_ev": 2.801, "percent_with_a_gap": 100.0}, "partly_crystallised": false, "strongest_bragg_peak_of_the_cations": 0.236, "closest_pair_across_without_hydrogen": {"atoms": "S–O", "angstrom": 2.94}, "hydrogens_on_no_anion": 0, "oxygens_with_two_or_more_hydrogens": 3, "quench_ps": 14.7, "structure_from_learned_potential": {"lattice_angstrom": [[11.0, 0.0, 0.0], [-5.5, 9.526, 0.0], [0.0, 0.0, 24.544]], "sites_fractional": [["Mo", 0.1798, 0.6544, 0.0633], ["S", 0.8458, 0.3215, 0.0004], ["S", 0.8461, 0.3208, 0.1273], ["Mo", 0.3462, 0.9888, 0.064], ["S", 0.0122, 0.6549, 0.0008], ["S", 0.0139, 0.655, 0.1274], ["Mo", 0.1796, 0.1555, 0.0647], ["S", 0.8449, 0.8201, 0.0014], ["S", 0.8461, 0.8214, 0.1279], ["Mo", 0.3466, 0.4877, 0.0627], ["S", 0.0141, 0.1544, 0.0009], ["S", 0.013, 0.1559, 0.1277], ["Mo", 0.5133, 0.8209, 0.0636], ["S", 0.1792, 0.4879, 0.9996], ["S", 0.1817, 0.4888, 0.1259], ["Mo", 0.5126, 0.321, 0.0641], ["S", 0.1787, 0.9899, 0.0018], ["S", 0.1797, 0.9888, 0.1278], ["Mo", 0.679, 0.6538, 0.0643], ["S", 0.3458, 0.3195, 0.0004], ["S", 0.3469, 0.3233, 0.1272], ["Mo", 0.8469, 0.988, 0.0641], ["S", 0.5143, 0.6552, 0.9998], ["S", 0.511, 0.6534, 0.1266], ["Mo", 0.6791, 0.1547, 0.0638], ["S", 0.3472, 0.8222, 0.0006], ["S", 0.3466, 0.8212, 0.1265], ["Mo", 0.846, 0.4874, 0.0644], ["S", 0.5124, 0.1547, 0.0005], ["S", 0.5129, 0.1552, 0.1274], ["Mo", 0.0126, 0.8217, 0.0644], ["S", 0.6798, 0.487, 0.0014], ["S", 0.679, 0.4875, 0.1279], ["Mo", 0.0131, 0.3211, 0.0636], ["S", 0.6796, 0.9878, 0.0008], ["S", 0.6798, 0.9882, 0.127], ["Nb", 0.3391, 0.8697, 0.4707], ["O", 0.4625, 0.1464, 0.775], ["O", 0.3962, 0.2873, 0.391], ["Nb", 0.7633, 0.9234, 0.5378], ["Nb", 0.1083, 0.9686, 0.5069], ["O", 0.6435, 0.157, 0.8577], ["Nb", 0.6101, 0.0224, 0.333], ["O", 0.8754, 0.51, 0.4203], ["O", 0.2495, 0.7561, 0.7315], ["O", 0.6943, 0.4674, 0.7043], ["O", 0.2156, 0.8739, 0.8972], ["Nb", 0.6804, 0.1441, 0.4642], ["O", 0.9923, 0.391, 0.3486], ["O", 0.4888, 0.336, 0.5549], ["O", 0.3089, 0.0392, 0.4558], ["O", 0.8582, 0.4962, 0.6188], ["Nb", 0.5887, 0.063, 0.7903], ["O", 0.656, 0.9487, 0.5977], ["Nb", 0.0576, 0.5662, 0.3832], ["O", 0.9407, 0.8003, 0.7016], ["O", 0.779, 0.0841, 0.2943], ["O", 0.567, 0.7361, 0.676], ["O", 0.4236, 0.9805, 0.6135], ["O", 0.971, 0.9933, 0.7923], ["Nb", 0.0134, 0.2293, 0.6245], ["O", 0.2871, 0.4618, 0.3625], ["O", 0.2026, 0.2294, 0.6192], ["Nb", 0.522, 0.8738, 0.6518], ["O", 0.6712, 0.6669, 0.7679], ["Nb", 0.0974, 0.912, 0.8537], ["O", 0.3425, 0.5508, 0.2556], ["O", 0.1141, 0.4906, 0.4466], ["Nb", 0.6449, 0.6041, 0.6945], ["O", 0.6134, 0.2573, 0.4275], ["O", 0.3268, 0.5749, 0.7424], ["O", 0.6725, 0.8036, 0.8674], ["Nb", 0.9415, 0.1474, 0.3434], ["O", 0.8514, 0.6101, 0.522], ["O", 0.6261, 0.7222, 0.5389], ["O", 0.3746, 0.5009, 0.5795], ["O", 0.641, 0.7466, 0.2409], ["O", 0.8798, 0.2524, 0.4811], ["O", 0.4597, 0.4683, 0.6801], ["O", 0.9096, 0.906, 0.5051], ["O", 0.2011, 0.9754, 0.6805], ["Nb", 0.5154, 0.6713, 0.291], ["Nb", 0.335, 0.5477, 0.6686], ["O", 0.217, 0.175, 0.7402], ["O", 0.1065, 0.3376, 0.5517], ["O", 0.4041, 0.6174, 0.8493], ["O", 0.3761, 0.7475, 0.5169], ["O", 0.081, 0.2491, 0.2942], ["Nb", 0.0732, 0.3189, 0.4746], ["O", 0.24, 0.0085, 0.3491], ["O", 0.2033, 0.8498, 0.5253], ["O", 0.001, 0.7054, 0.3457], ["O", 0.7268, 0.2432, 0.7452], ["Nb", 0.5234, 0.1846, 0.572], ["O", 0.7483, 0.6719, 0.625], ["O", 0.971, 0.081, 0.6791], ["O", 0.2584, 0.8362, 0.2512], ["Nb", 0.4161, 0.1335, 0.3909], ["O", 0.6974, 0.9746, 0.4802], ["Nb", 0.4426, 0.623, 0.5134], ["O", 0.4322, 0.8874, 0.8172], ["O", 0.5216, 0.8251, 0.3317], ["O", 0.1466, 0.6219, 0.831], ["O", 0.5217, 0.0499, 0.5159], ["O", 0.4501, 0.4094, 0.8078], ["O", 0.2164, 0.7493, 0.4215], ["O", 0.8455, 0.1071, 0.8957], ["O", 0.6624, 0.5563, 0.8833], ["O", 0.6951, 0.2988, 0.523], ["O", 0.9426, 0.9724, 0.3402], ["Nb", 0.0517, 0.8866, 0.3619], ["O", 0.1869, 0.6304, 0.324], ["Nb", 0.5757, 0.6081, 0.8374], ["O", 0.0378, 0.1994, 0.4123], ["O", 0.3015, 0.0947, 0.5675], ["O", 0.911, 0.089, 0.5722], ["Nb", 0.2971, 0.3009, 0.5567], ["Nb", 0.3525, 0.2206, 0.7932], ["O", 0.046, 0.878, 0.4355], ["Nb", 0.8271, 0.975, 0.8509], ["Nb", 0.1509, 0.4566, 0.2859], ["O", 0.0913, 0.7239, 0.6359], ["O", 0.152, 0.4148, 0.6589], ["Nb", 0.7366, 0.4583, 0.4723], ["Nb", 0.2293, 0.9201, 0.6145], ["O", 0.0527, 0.4567, 0.2315], ["Nb", 0.0743, 0.722, 0.7189], ["O", 0.1089, 0.8601, 0.7806], ["O", 0.6211, 0.2452, 0.6347], ["O", 0.5339, 0.9885, 0.2467], ["O", 0.1582, 0.16, 0.5029], ["Nb", 0.79, 0.361, 0.6886], ["O", 0.4853, 0.6556, 0.4384], ["Nb", 0.8991, 0.6647, 0.5953], ["O", 0.7566, 0.1206, 0.3894], ["O", 0.5667, 0.572, 0.3413], ["O", 0.6071, 0.4995, 0.4512], ["Nb", 0.3132, 0.6876, 0.8029], ["O", 0.2389, 0.1107, 0.8511], ["O", 0.7316, 0.017, 0.7934], ["O", 0.3183, 0.4208, 0.481], ["O", 0.9483, 0.684, 0.862], ["O", 0.0435, 0.8891, 0.5809], ["O", 0.55, 0.9768, 0.7124], ["O", 0.4959, 0.989, 0.4151], ["O", 0.963, 0.9256, 0.8921], ["Nb", 0.0417, 0.9958, 0.7232], ["O", 0.3427, 0.709, 0.635], ["Nb", 0.4337, 0.483, 0.3999], ["O", 0.5197, 0.1287, 0.3275], ["O", 0.8785, 0.2704, 0.6486], ["O", 0.9573, 0.5296, 0.7235], ["H", 0.5778, 0.9539, 0.2218], ["H", 0.2044, 0.7832, 0.2201], ["H", 0.2308, 0.7655, 0.2802], ["H", 0.429, 0.93, 0.2434], ["H", 0.9912, 0.6258, 0.8551], ["H", 0.3047, 0.8919, 0.8819], ["H", 0.7215, 0.1613, 0.879], ["H", 0.8491, 0.6305, 0.8735]]}, "structure_after_r2scan": {"lattice_angstrom": [[11.0, 0.0, 0.0], [-5.5, 9.526, 0.0], [0.0, 0.0, 24.544]], "sites_fractional": [["Mo", 0.1576, 0.6105, 0.0645], ["S", 0.8241, 0.278, 0.0015], ["S", 0.8243, 0.2771, 0.1289], ["Mo", 0.3244, 0.9441, 0.0652], ["S", 0.9902, 0.6109, 0.0013], ["S", 0.9918, 0.611, 0.1287], ["Mo", 0.1578, 0.1119, 0.0663], ["S", 0.8234, 0.7765, 0.0019], ["S", 0.8241, 0.7768, 0.1291], ["Mo", 0.3248, 0.4442, 0.0641], ["S", 0.9923, 0.1107, 0.0022], ["S", 0.9906, 0.1115, 0.1295], ["Mo", 0.4912, 0.7769, 0.065], ["S", 0.1569, 0.4435, 0.0007], ["S", 0.1594, 0.4442, 0.1274], ["Mo", 0.4911, 0.2772, 0.0653], ["S", 0.1574, 0.9465, 0.003], ["S", 0.1575, 0.9438, 0.1293], ["Mo", 0.6575, 0.6103, 0.0652], ["S", 0.324, 0.2761, 0.0014], ["S", 0.3256, 0.2796, 0.129], ["Mo", 0.8249, 0.944, 0.0655], ["S", 0.492, 0.6113, 0.0008], ["S", 0.4902, 0.6096, 0.1283], ["Mo", 0.6577, 0.1109, 0.065], ["S", 0.3252, 0.7778, 0.0013], ["S", 0.3242, 0.7761, 0.1285], ["Mo", 0.8243, 0.444, 0.0655], ["S", 0.4907, 0.1106, 0.0013], ["S", 0.4911, 0.1107, 0.1288], ["Mo", 0.9905, 0.7773, 0.0653], ["S", 0.6577, 0.4434, 0.0017], ["S", 0.6576, 0.4439, 0.129], ["Mo", 0.9908, 0.2772, 0.065], ["S", 0.6581, 0.9437, 0.0017], ["S", 0.6574, 0.9436, 0.1287], ["Nb", 0.3476, 0.8811, 0.4707], ["O", 0.4723, 0.1647, 0.7774], ["O", 0.4014, 0.2977, 0.3919], ["Nb", 0.7726, 0.9323, 0.5363], ["Nb", 0.1191, 0.9815, 0.5056], ["O", 0.6477, 0.1662, 0.8556], ["Nb", 0.6158, 0.0307, 0.3326], ["O", 0.8825, 0.5163, 0.4212], ["O", 0.2673, 0.7944, 0.718], ["O", 0.7074, 0.4869, 0.7023], ["O", 0.1952, 0.853, 0.8941], ["Nb", 0.6902, 0.1562, 0.4644], ["O", 0.9987, 0.3987, 0.3502], ["O", 0.4977, 0.3503, 0.5537], ["O", 0.318, 0.0517, 0.456], ["O", 0.8598, 0.502, 0.6144], ["Nb", 0.6094, 0.0862, 0.7851], ["O", 0.6601, 0.9647, 0.5927], ["Nb", 0.0651, 0.5759, 0.3833], ["O", 0.9587, 0.8054, 0.7127], ["O", 0.7857, 0.0899, 0.2947], ["O", 0.5816, 0.7536, 0.6711], ["O", 0.427, 0.9934, 0.6132], ["O", 0.9789, 0.0015, 0.7972], ["Nb", 0.0217, 0.235, 0.626], ["O", 0.2962, 0.4768, 0.3627], ["O", 0.2148, 0.2426, 0.6202], ["Nb", 0.531, 0.8888, 0.648], ["O", 0.6638, 0.6739, 0.7695], ["Nb", 0.0995, 0.9308, 0.8565], ["O", 0.3423, 0.5594, 0.2544], ["O", 0.1199, 0.4985, 0.4479], ["Nb", 0.6522, 0.6198, 0.6955], ["O", 0.6207, 0.2674, 0.4274], ["O", 0.3491, 0.6124, 0.7367], ["O", 0.6576, 0.8166, 0.8642], ["Nb", 0.9477, 0.157, 0.3439], ["O", 0.8599, 0.6281, 0.5207], ["O", 0.6353, 0.7311, 0.5393], ["O", 0.3816, 0.5115, 0.58], ["O", 0.6397, 0.7578, 0.2428], ["O", 0.886, 0.2602, 0.4832], ["O", 0.4686, 0.4836, 0.6804], ["O", 0.919, 0.9214, 0.5012], ["O", 0.2067, 0.0076, 0.6763], ["Nb", 0.5126, 0.6791, 0.2915], ["Nb", 0.344, 0.5603, 0.6621], ["O", 0.2229, 0.1866, 0.7482], ["O", 0.1116, 0.3448, 0.5534], ["O", 0.3847, 0.6275, 0.8464], ["O", 0.3877, 0.7618, 0.5166], ["O", 0.0869, 0.2581, 0.2947], ["Nb", 0.0818, 0.3284, 0.4759], ["O", 0.2499, 0.0176, 0.3505], ["O", 0.2112, 0.8622, 0.5249], ["O", 0.0077, 0.7135, 0.3468], ["O", 0.7362, 0.2615, 0.7431], ["Nb", 0.5288, 0.195, 0.5714], ["O", 0.772, 0.697, 0.6286], ["O", 0.9836, 0.0899, 0.6817], ["O", 0.2647, 0.8604, 0.254], ["Nb", 0.4261, 0.1461, 0.3909], ["O", 0.704, 0.9837, 0.4794], ["Nb", 0.4514, 0.6349, 0.5136], ["O", 0.4492, 0.8998, 0.8062], ["O", 0.5221, 0.8336, 0.3335], ["O", 0.1334, 0.6566, 0.8029], ["O", 0.5305, 0.0619, 0.5152], ["O", 0.4455, 0.4191, 0.8125], ["O", 0.2243, 0.7575, 0.4224], ["O", 0.8448, 0.1135, 0.8969], ["O", 0.6598, 0.5778, 0.8846], ["O", 0.703, 0.3117, 0.5229], ["O", 0.9529, 0.9848, 0.3418], ["Nb", 0.0609, 0.8961, 0.361], ["O", 0.1925, 0.6398, 0.3243], ["Nb", 0.5671, 0.6209, 0.839], ["O", 0.0437, 0.2114, 0.413], ["O", 0.3085, 0.1084, 0.5654], ["O", 0.9195, 0.0918, 0.5748], ["Nb", 0.305, 0.308, 0.5563], ["Nb", 0.3587, 0.2298, 0.8002], ["O", 0.0587, 0.8883, 0.4348], ["Nb", 0.8267, 0.9827, 0.8527], ["Nb", 0.1529, 0.4642, 0.2854], ["O", 0.093, 0.7396, 0.635], ["O", 0.1611, 0.4237, 0.6607], ["Nb", 0.7454, 0.4721, 0.4734], ["Nb", 0.2306, 0.9296, 0.6161], ["O", 0.0488, 0.4653, 0.2341], ["Nb", 0.0879, 0.7287, 0.7345], ["O", 0.1453, 0.9046, 0.7831], ["O", 0.6262, 0.2577, 0.6335], ["O", 0.5393, 0.998, 0.2477], ["O", 0.1654, 0.173, 0.5017], ["Nb", 0.8047, 0.3807, 0.6854], ["O", 0.4945, 0.6666, 0.439], ["Nb", 0.911, 0.6772, 0.595], ["O", 0.7617, 0.1303, 0.3895], ["O", 0.571, 0.5824, 0.3407], ["O", 0.6135, 0.5096, 0.4514], ["Nb", 0.3238, 0.7095, 0.7951], ["O", 0.2473, 0.121, 0.8607], ["O", 0.7506, 0.0405, 0.7916], ["O", 0.3259, 0.4329, 0.4823], ["O", 0.9375, 0.6982, 0.8474], ["O", 0.0507, 0.9049, 0.5786], ["O", 0.5715, 0.9985, 0.7075], ["O", 0.5016, 0.999, 0.4147], ["O", 0.9516, 0.9235, 0.8941], ["Nb", 0.0545, 0.0054, 0.7273], ["O", 0.3522, 0.7196, 0.6293], ["Nb", 0.4423, 0.4939, 0.3997], ["O", 0.5297, 0.1416, 0.3279], ["O", 0.8876, 0.2791, 0.6474], ["O", 0.9695, 0.5325, 0.7163], ["H", 0.5819, 0.9689, 0.2196], ["H", 0.2137, 0.8243, 0.2204], ["H", 0.2344, 0.7791, 0.2781], ["H", 0.4339, 0.9467, 0.2439], ["H", 0.9822, 0.6414, 0.8514], ["H", 0.2959, 0.9009, 0.898], ["H", 0.7196, 0.1679, 0.8798], ["H", 0.8488, 0.6553, 0.8681]]}, "definitions": "The barrier for holes is the channel's valence edge less the insulator's, and that for electrons is the insulator's conduction edge less the channel's. By our own rule, the glass's valence edge passes over one filled level for every 20 anions, which in oxides usually puts it 0.2 to 0.7 eV under the highest, and with nitrogen can put it further. Its conduction edge passes over up to as many empty levels that are spread over fewer than ten atoms.", "run_times": ["r²SCAN and HSE06 on the channel in our DFT code, 2 runs (3 to 12 atoms): 8 to 30 s each on 16 vCPUs (AMD EPYC, Intel Xeon).", "melt, quench and vibrations of the glass with PET-MAD, 6 runs (98 atoms): 1,696 to 1,790 s each on 4 vCPUs (Intel Xeon).", "r²SCAN relaxation of the glass in our DFT code, 6 runs (98 atoms): 217 to 749 s each on 16 vCPUs (AMD EPYC, Intel Xeon).", "levels of the glass in our DFT code, once with HSE06 and twice with dielectric-dependent PBE0, 6 runs (98 atoms): 242 to 459 s each on 16 vCPUs (AMD EPYC).", "melt and quench of the film with PET-MAD, 16 runs (124 atoms): 790 to 2,065 s each on 4 vCPUs (AMD EPYC, Intel Xeon).", "relaxation of the sheet on the film with PET-MAD and D3, 16 runs (160 atoms): 297 to 2,039 s each on 4 vCPUs (AMD EPYC, Intel Xeon).", "r²SCAN+rVV10 relaxation of the stack in our DFT code, 16 runs (160 atoms): 59 to 132 s each on 16 vCPUs (AMD EPYC, Intel Xeon)."]}